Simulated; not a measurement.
{"formula": "NaNdSe2", "space_group": "R-3m", "property": "band gap", "method": {"name": "HSE06, without phonons or spin–orbit coupling", "program": "our DFT code", "known_error": "In our tests on six semiconductors with 4f electrons in the core, HSE06's gap was narrower than the measured one, mostly an edge of absorption, by 0.35 eV on average and by up to 0.6."}, "notes": ["Real 4f levels can lie within the gap, and absorb light below it.", "Coordinates of k are in the reciprocal axes of the conventional cell.", "The remaining notes are on the crystal's structure and ground state.", "Nd is calculated as trivalent, with its 4f electrons held in the core, so their moment and levels are left out. Its PAW file is pslibrary's, regenerated with an added f projector that was set by agreement with VASP."], "structure": {"cell": {"a": 4.248, "c": 20.638}, "sites": [["Na", "3a", 0, 0, 0], ["Nd", "3b", 0, 0, 0.5], ["Se", "6c", 0, 0, 0.2468]], "relaxed_in": "r²SCAN+rVV10", "starting_structure": "a calculated one from the Materials Project"}, "values": {"band_gap_eV": 2.52, "gap_type": "indirect", "valence_top_at": "Γ", "conduction_bottom_at": "zone-boundary point k = (0, 0.5, 1)", "least_direct_gap_eV": 3.32, "least_direct_gap_at": "zone-boundary point k = (0, 0.5, 1)"}, "ground_state": {"method": "r²SCAN+rVV10", "program": "our DFT code", "energy_above_hull_meV_per_atom": 0, "band_gap_eV": 2.08, "magnetic_order_without_4f_moments": "none"}, "run_times": {"this_property": ["Our DFT code, HSE06 single point with band energies (4 atoms, 108 k-points, bands at 2 k-points): 33 s on 16 vCPUs (AMD EPYC)."]}}